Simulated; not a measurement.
{"title": "Ligand swap with a co-reactant, on α-cristobalite SiO₂(101) with 4.9 single silanols per nm²: first TaCl₅ binds at O–H and loses Cl as HCl; and in this step AlHMe₂ monomer swaps H for the grafted group's Cl", "sort": "ligand swap with a co-reactant", "process": "Steps of this sort occur in a co-reactant's half-cycle of atomic layer deposition. These molecules and this surface are one of many combinations that were calculated for comparison, and need not be a working process.", "equation": "O–TaCl₄* + AlHMe₂ → O–TaHCl₃* + AlMe₂Cl", "notation": "A star marks what is bound to the surface. The atoms before a grafted atom count the surface's hydrogens that its ligands have taken, and it may be bonded to more. Me is methyl. AlHMe₂ arrives as a monomer. Such compounds can form dimers or chains, and the energies leave out what it takes to part those.", "surface": "α-cristobalite SiO₂(101) with 4.9 single silanols per nm², carrying the product of O–H* + TaCl₅ → O–TaCl₄* + HCl. Its Ta atom is bonded to one O and one OH of the face's own", "molecules": ["TaCl₅, tantalum pentachloride", "AlHMe₂, hydridodimethylaluminium (DMAH)"], "series": [{"series": "on α-cristobalite SiO₂(101) with 4.9 single silanols per nm²: first MCl₅ binds at O–H and loses Cl as HCl; and in this step AlHMe₂ monomer swaps H for the grafted group's Cl", "what_changes": "the central atom M", "here": "Ta"}, {"series": "on α-cristobalite SiO₂(101) with 4.9 single silanols per nm²: first TaL₅ binds at O–H and loses L as HL; and in this step AlHMe₂ monomer swaps H for the grafted group's L", "what_changes": "the ligand L", "here": "Cl"}, {"series": "on α-cristobalite SiO₂(101) with 4.9 single silanols per nm²: first TaCl₅ binds at O–H and loses Cl as HCl; and in this step a molecule swaps H for the grafted group's Cl", "what_changes": "the molecule", "here": "AlHMe₂ monomer"}], "method": {"slab": "The slab was cut from the bulk crystal, with two sheets of tetrahedra. Its lowest layers are held at the bulk's places, and their cut bonds are capped with H. Its top was annealed with the learned potential PET-MAD-S 1.6, and r²SCAN+rVV10 then chose among several forms. The cell has r²SCAN+rVV10's own lattice constants. For this record DFT relaxed all but the 40 held atoms of the slab's 116 (TaSi₃₂H₁₅O₆₄Cl₄), in a periodic cell of 12.86 by 12.86 Å at 99° (1.63 nm²) that is 27.5 Å high.", "dft": "Plane-wave PAW DFT in our DFT code, with a cutoff of 540 eV (around which the plane waves fade out), the Γ point alone, Gaussian smearing of 0.01 eV and a dipole correction. Each gas is one molecule in a box, at the same cutoff. Structures were converged on r²SCAN+rVV10's own forces, to 0.03 eV/Å unless a doubt says otherwise, by our optimiser, in which a learned potential only chooses the next point. Each energy is then a single point with a search for lower electronic states, magnetic ones included. The values in HSE06-D3(BJ), rev-vdW-DF2, RPBE and ωB97M-V are such single points on r²SCAN+rVV10's structures, and not those methods' own minima or saddles. RPBE has no dispersion term, so can put a state that dispersion binds, as it does a large adsorbed molecule, far too high.", "search": "Paths were searched with the potential PET-MAD (PET-MAD-S 1.6, learned from r²SCAN without spin), with D3(BJ) added. From 4 choices of reacting atoms it relaxed 427 poses with the bonds half made, tried to climb from 54 of them to saddles, and drove the bonds from 30 other starts, and found 27 paths, repeats included. A second learned potential made 180 further searches for saddles and relaxed 200 poses of the adsorbed gas. The path that is given began as the second potential's proposal. 10 of the lowest paths were then tried in DFT. The record gives one that runs downhill from the gas if there is one, and otherwise the lowest, preferring those without side reactions. Each saddle has a negative curvature in DFT, and was followed down on both sides. A lower path, or another reaction altogether, may exist. Any barrier between the gas and the path's start wasn't searched for in DFT.", "zero_point_terms": "They are harmonic, from the vibrations of 18 atoms at and around the reacting bonds, with all the others held. Each is for r²SCAN+rVV10's own states, and needn't suit a method whose value is between others.", "warnings": "The optimiser's points go through the program's interface for dynamics, which can warn of a trajectory's energy whenever the search jumps to an unrelated structure. A real change of electronic state at a given structure shows against its single point, and is then listed as a doubt."}, "known_errors": ["This sort of step hasn't been checked against measurements. Where 17 of our saddles' energies from the gas were set against experiments, mostly for small molecules on silicon and metals, r²SCAN+rVV10 was off by 0.38 eV on average (70% of their mean size), and too low in 16. On the same structures the error was 0.30 eV (55%) in rev-vdW-DF2, 0.28 eV (51%) in RPBE.", "In 97 random steps of this kind, searched with one potential, a second search with twice the tries found a path more than 0.1 eV lower, or one with no barrier, in 16, where barriers averaged 0.9 eV. Three slower ones hadn't ended, and neither search can find a mechanism that wasn't among its routes.", "On our structures, mostly of non-metals, VASP's single points repeated 133 of r²SCAN+rVV10's barriers to 0.008 eV on average (1% of their mean size), and 159 reaction energies to 0.012 eV (1%). A finer k-mesh moved such values by under 0.01 eV on average (under 1%), and by 0.17 eV at most.", "Energies are electronic ones, extrapolated to no smearing, with no zero-point, thermal or entropy terms and no spin–orbit coupling. They hold for this slab and coverage, and the slab's size wasn't varied for this case."], "doubts": ["Some of these results are doubtful; see the notes after them."], "reacting_bonds": {"site_and_mechanism": "through a ring of four atoms", "bonds_to_form": ["Ta112–H118", "Al117–Cl115"], "bonds_to_break": ["H118–Al117"], "bonds_free_to_break_or_stay": ["Ta112–Cl115"]}, "outcome": "Two saddles were found on the path. The path's largest rise is from the path's end to the products apart.", "values": [{"quantity": "barrier", "definition": "The energy of saddle 1 less that of the adsorbed complex. It's the path's largest rise from a minimum to a later saddle. The path itself starts 0.28 eV above the latter, and no barrier between those two was calculated. In HSE06-D3(BJ) and RPBE, another of the path's saddles or minima gives a larger value, which is the one given.", "eV": {"r²SCAN+rVV10": 0.59, "HSE06-D3(BJ)": 0.52, "rev-vdW-DF2": 0.53, "RPBE": 0.41, "ωB97M-V": 0.57}, "agreement": "The slab's 4 methods with dispersion span 0.07 eV, or 12% of r²SCAN+rVV10's value.", "zero_point_term_to_add_eV": {"r²SCAN+rVV10": -0.02}}, {"quantity": "saddle's energy from the gas", "definition": "The energy of saddle 1 less that of the reactants apart. It's negative where the saddle lies below the gas's level.", "eV": {"r²SCAN+rVV10": -0.8, "HSE06-D3(BJ)": -0.92, "rev-vdW-DF2": -0.71, "RPBE": -0.25, "ωB97M-V": -0.71}, "agreement": "The slab's 4 methods with dispersion agree on the sign, and span 0.21 eV, or 26% of r²SCAN+rVV10's value. RPBE, without dispersion, has the same sign as r²SCAN+rVV10.", "zero_point_term_to_add_eV": {"r²SCAN+rVV10": 0.07}}, {"quantity": "reverse barrier", "definition": "The energy of saddle 1 less that of the path's end. It's the largest such rise on the way back from the path's end.", "eV": {"r²SCAN+rVV10": 0.84, "HSE06-D3(BJ)": 0.83, "rev-vdW-DF2": 0.74, "RPBE": 0.71, "ωB97M-V": 0.92}, "agreement": "The slab's 4 methods with dispersion span 0.18 eV, or 21% of r²SCAN+rVV10's value.", "zero_point_term_to_add_eV": {"r²SCAN+rVV10": 0.0}}, {"quantity": "largest rise", "definition": "Each method's own largest rise from one state to a later one, between the reactants and the products, among the states that it calculated. In r²SCAN+rVV10 it's from the path's end to the products apart.", "eV": {"r²SCAN+rVV10": 1.28, "HSE06-D3(BJ)": 1.32, "rev-vdW-DF2": 1.17, "RPBE": 0.53, "ωB97M-V": 1.18}, "agreement": "The slab's 4 methods with dispersion span 0.15 eV, or 12% of r²SCAN+rVV10's value.", "zero_point_term_to_add_eV": {"r²SCAN+rVV10": -0.02}}, {"quantity": "adsorption energy", "definition": "The energy of intermediate 1 less that of the reactants apart. It's negative where the gas binds. The value includes a change of the surface's own, in which O104–Ta112 parted. But that state lies past the path's highest saddle, so it isn't the one in which the gas first binds. Only places near the reacting sites were searched.", "eV": {"r²SCAN+rVV10": -1.5, "HSE06-D3(BJ)": -1.61, "rev-vdW-DF2": -1.32, "RPBE": -0.75, "ωB97M-V": -1.42}, "agreement": "The slab's 4 methods with dispersion agree on the sign, and span 0.29 eV, or 19% of r²SCAN+rVV10's value. RPBE, without dispersion, has the same sign as r²SCAN+rVV10.", "zero_point_term_to_add_eV": {"r²SCAN+rVV10": 0.1}}, {"quantity": "reaction energy", "definition": "The energy of the products apart less that of the reactants apart. It's negative where the step releases energy. The surface after was relaxed from this path's end, and may not be in its lowest form.", "eV": {"r²SCAN+rVV10": -0.36, "HSE06-D3(BJ)": -0.44, "rev-vdW-DF2": -0.28, "RPBE": -0.43, "ωB97M-V": -0.45}, "agreement": "The slab's 4 methods with dispersion agree on the sign, and span 0.17 eV, or 47% of r²SCAN+rVV10's value. RPBE, without dispersion, has the same sign as r²SCAN+rVV10.", "zero_point_term_to_add_eV": {"r²SCAN+rVV10": 0.05}}, {"quantity": "reaction energy to the lowest product found", "definition": "The same equation's energy, to the lowest product of a separate search over sites and conformers, which a learned potential proposed and DFT relaxed. No path to that product was calculated. This case's series take this value. Its route or site, before it relaxed: through a ring of four atoms. In it Ta112 is bonded to H118, O98, Cl113, Cl116, Cl115 and O104; H118 is bonded to Ta112.", "eV": {"r²SCAN+rVV10": -0.44, "HSE06-D3(BJ)": -0.52, "rev-vdW-DF2": -0.4, "RPBE": -0.72, "ωB97M-V": -0.5}, "agreement": "The slab's 4 methods with dispersion agree on the sign, and span 0.12 eV, or 27% of r²SCAN+rVV10's value. RPBE, without dispersion, has the same sign as r²SCAN+rVV10."}, {"quantity": "reaction energy before anything leaves", "definition": "The energy of the path's end less that of the reactants apart.", "eV": {"r²SCAN+rVV10": -1.64, "HSE06-D3(BJ)": -1.75, "rev-vdW-DF2": -1.45, "RPBE": -0.97, "ωB97M-V": -1.63}, "agreement": "The slab's 4 methods with dispersion agree on the sign, and span 0.30 eV, or 18% of r²SCAN+rVV10's value. RPBE, without dispersion, has the same sign as r²SCAN+rVV10.", "zero_point_term_to_add_eV": {"r²SCAN+rVV10": 0.07}}, {"quantity": "desorption energy of what leaves", "definition": "The energy of the products apart less that of the path's end. It includes the surface's relaxation afterwards, and no barrier to it was searched for.", "eV": {"r²SCAN+rVV10": 1.28, "HSE06-D3(BJ)": 1.32, "rev-vdW-DF2": 1.17, "RPBE": 0.53, "ωB97M-V": 1.18}, "agreement": "The slab's 4 methods with dispersion agree on the sign, and span 0.15 eV, or 12% of r²SCAN+rVV10's value. RPBE, without dispersion, has the same sign as r²SCAN+rVV10.", "zero_point_term_to_add_eV": {"r²SCAN+rVV10": -0.02}}], "rate_constants": {"about": "log₁₀ of rates in s⁻¹ over one saddle at one site, by harmonic transition-state theory. Each takes its method's energies, and r²SCAN+rVV10's quantum vibrations of the atoms that the zero-point terms cover, with those under 50 cm⁻¹ raised to that. The spread is that of the methods with dispersion. It isn't the whole error, since tunnelling, other paths, anharmonic motion and the other atoms' entropy are left out. None is given where a barrier is too low for the theory, or from a molecule that the method binds by under 3kT. They haven't been checked against measurements, and aren't rates of growth or etching.", "tables": [{"of": "From the gas over saddle 1. It's for a free site and an ideal gas at 1 Torr, and holds while adsorbed molecules mostly desorb again. None is given where they would mostly fill the site. The products lie above this saddle, so the whole step can be far slower.", "rates": [{"celsius": 400, "log10_per_second": {"r²SCAN+rVV10": null, "HSE06-D3(BJ)": null, "rev-vdW-DF2": 4.6, "RPBE": 1.2, "ωB97M-V": 4.6}}]}, {"of": "From the adsorbed complex over saddle 1. The molecule can desorb instead, so this doesn't rank gases by how readily they react. In HSE06-D3(BJ) and RPBE another saddle or minimum gives a larger rise, so there the step is probably slower. The products lie above this saddle, so the whole step can be far slower.", "rates": [{"celsius": 100, "log10_per_second": {"r²SCAN+rVV10": 4.9, "HSE06-D3(BJ)": 6.3, "rev-vdW-DF2": 5.7, "RPBE": 11.1, "ωB97M-V": 5.1}, "spread_in_decades": 1.4}, {"celsius": 200, "log10_per_second": {"r²SCAN+rVV10": 6.6, "HSE06-D3(BJ)": 7.7, "rev-vdW-DF2": 7.2, "RPBE": 11.5, "ωB97M-V": 6.8}, "spread_in_decades": 1.1}, {"celsius": 300, "log10_per_second": {"r²SCAN+rVV10": 7.7, "HSE06-D3(BJ)": 8.6, "rev-vdW-DF2": 8.2, "RPBE": 11.7, "ωB97M-V": 7.8}, "spread_in_decades": 0.9}, {"celsius": 400, "log10_per_second": {"r²SCAN+rVV10": 8.4, "HSE06-D3(BJ)": 9.2, "rev-vdW-DF2": 8.9, "RPBE": 11.9, "ωB97M-V": 8.6}, "spread_in_decades": 0.8}]}, {"of": "Backwards from the path's end over saddle 1. The molecule can desorb instead, so this doesn't rank gases by how readily they react.", "rates": [{"celsius": 100, "log10_per_second": {"r²SCAN+rVV10": 0.8, "HSE06-D3(BJ)": 1.0, "rev-vdW-DF2": 2.2, "RPBE": 2.5, "ωB97M-V": -0.2}, "spread_in_decades": 2.4}, {"celsius": 200, "log10_per_second": {"r²SCAN+rVV10": 3.2, "HSE06-D3(BJ)": 3.3, "rev-vdW-DF2": 4.3, "RPBE": 4.6, "ωB97M-V": 2.4}, "spread_in_decades": 1.9}, {"celsius": 300, "log10_per_second": {"r²SCAN+rVV10": 4.8, "HSE06-D3(BJ)": 4.9, "rev-vdW-DF2": 5.6, "RPBE": 5.9, "ωB97M-V": 4.1}, "spread_in_decades": 1.5}, {"celsius": 400, "log10_per_second": {"r²SCAN+rVV10": 5.9, "HSE06-D3(BJ)": 6.0, "rev-vdW-DF2": 6.6, "RPBE": 6.8, "ωB97M-V": 5.3}, "spread_in_decades": 1.3}]}]}, "notes": ["Where two minima follow each other on the path, the saddle between them wasn't located. They can differ in conformation or in bonding.", "The first search's path had its top at -0.69 eV from the reactants apart in r²SCAN+rVV10, and a saddle at which none of the step's bonds was clearly changing. So the search was repeated from another seed. This record gives the second path. The first's last energy is -0.11 eV."], "states": {"about": "All of these are r²SCAN+rVV10's, unless a key names another method. An atom's number is its place in the cell, and a bonded neighbour is any atom within about 1.3 times the sum of the covalent radii, which at a saddle can be a mere contact. Energies count from the surface before the step, with any arriving gas far away. An imaginary wavenumber is from DFT's curvature along a direction that the optimiser's model gave, so its size is a lower limit. Stiff vibrations are the harmonic ones above 1300 cm⁻¹, of the atoms around the reacting bonds alone. A slab's gap and edges are those of the whole thin slab at its k-points, surface states and underside included, so they aren't the material's own. Where a molecule has no bound empty level, its LUMO is a state of its box. The dipole is the whole cell's, and is positive where its positive end is on top.", "in_order": [{"state": "the surface before the step", "is": "a minimum", "lengths_Å": {"Ta112–Cl115": 2.36}, "stiff_vibrations_per_cm": [3539], "bonded_neighbours_Å": {"Ta112": "O98 1.90, O104 2.34, Cl113 2.26, Cl116 2.33, Cl115 2.36, Cl114 2.37", "Cl115": "Ta112 2.36"}, "bader_charges_e": {"Ta112": 2.75, "Cl115": -0.57}, "gap_eV": {"r²SCAN+rVV10": 3.36, "HSE06-D3(BJ)": 4.29}, "band_edges_from_the_vacuum_eV": {"r²SCAN+rVV10": {"highest_filled": -7.96, "lowest_empty": -4.6}, "HSE06-D3(BJ)": {"highest_filled": -8.59, "lowest_empty": -4.3}}, "dipole_e_Å": -0.39}, {"state": "the arriving gas", "is": "a molecule of AlC₂H₇", "lengths_Å": {"H118–Al117": 1.59}, "bonded_neighbours_Å": {"Al117": "H118 1.59, C119 1.95, C123 1.95", "H118": "Al117 1.59"}, "bader_charges_e": {"Al117": 2.32, "H118": -0.77}, "homo_lumo_gap_eV": {"r²SCAN+rVV10": 5.52, "HSE06-D3(BJ)": 6.16}}, {"state": "the adsorbed complex", "is": "a minimum off the path, the lowest that was found with the gas whole, which may lie at another site", "energy_eV": -1.39, "lengths_Å": {"H118–Al117": 1.65, "Al117–O105": 1.96, "Al117–Si82": 3.2}, "bonded_neighbours_Å": {"Si82": "O80 1.60, O86 1.60, O58 1.61, O105 1.66", "O105": "H109 0.99, Si82 1.66, Al117 1.96", "Al117": "H118 1.65, C119 1.95, C123 1.96, O105 1.96", "H118": "Al117 1.65"}, "bader_charges_e": {"Si82": 3.36, "O105": -1.54, "Al117": 2.4, "H118": -0.74, "sum over the atoms from the gas": 0.12}, "gap_eV": {"r²SCAN+rVV10": 2.32, "HSE06-D3(BJ)": 3.24}, "dipole_e_Å": -0.57, "other_bonds_since_the_reactants": "O105–Al117 formed"}, {"state": "the path's start", "is": "a minimum", "energy_eV": -1.11, "lengths_Å": {"Ta112–H118": 5.81, "Al117–Cl115": 4.13, "H118–Al117": 1.65, "Ta112–Cl115": 2.34}, "other_bonds_since_the_reactants": "O105–Al117 formed, and O104–Ta112 parted"}, {"state": "saddle 1", "is": "a saddle", "energy_eV": -0.8, "lengths_Å": {"Ta112–H118": 3.66, "Al117–Cl115": 3.61, "H118–Al117": 1.63, "Ta112–Cl115": 2.37}, "angles_deg": {"Al117–H118–Ta112": 111, "Cl115–Ta112–H118": 73, "H118–Al117–Cl115": 81, "Ta112–Cl115–Al117": 96}, "imaginary_wavenumber_per_cm": 38, "bonded_neighbours_Å": {"Ta112": "O98 1.89, Cl114 2.24, Cl113 2.26, Cl116 2.32, Cl115 2.37", "Cl115": "Ta112 2.37", "Al117": "H118 1.63, C119 1.96, C123 1.96, O105 1.98", "H118": "Al117 1.63"}, "bader_charges_e": {"Ta112": 2.67, "Cl115": -0.59, "Al117": 2.4, "H118": -0.76}, "gap_eV": {"r²SCAN+rVV10": 2.47, "HSE06-D3(BJ)": 3.36}, "dipole_e_Å": -0.29, "other_bonds_since_the_reactants": "O105–Al117 formed, and O104–Ta112 parted"}, {"state": "intermediate 1", "is": "a minimum", "energy_eV": -1.5, "lengths_Å": {"Ta112–H118": 1.95, "Al117–Cl115": 3.28, "H118–Al117": 1.72, "Ta112–Cl115": 2.42}, "bonded_neighbours_Å": {"Ta112": "O98 1.91, H118 1.95, Cl114 2.30, Cl113 2.30, Cl116 2.33, Cl115 2.42", "Cl115": "Ta112 2.42", "Al117": "H118 1.72, O105 1.92, C119 1.94, C123 1.95", "H118": "Al117 1.72, Ta112 1.95"}, "bader_charges_e": {"Ta112": 2.69, "Cl115": -0.62, "Al117": 2.4, "H118": -0.68}, "gap_eV": {"r²SCAN+rVV10": 2.87, "HSE06-D3(BJ)": 3.79}, "dipole_e_Å": -0.39, "other_bonds_since_the_reactants": "O105–Al117 formed, and O104–Ta112 parted"}, {"state": "intermediate 2", "is": "a minimum", "energy_eV": -1.43, "lengths_Å": {"Ta112–H118": 1.95, "Al117–Cl115": 3.28, "H118–Al117": 1.71, "Ta112–Cl115": 2.35}, "other_bonds_since_the_reactants": "O105–Al117 formed, and O104–Ta112 parted"}, {"state": "saddle 2", "is": "a saddle", "energy_eV": -0.99, "lengths_Å": {"Ta112–H118": 1.81, "Al117–Cl115": 2.57, "H118–Al117": 1.9, "Ta112–Cl115": 2.52}, "angles_deg": {"Al117–H118–Ta112": 131, "Cl115–Ta112–H118": 72, "H118–Al117–Cl115": 69, "Ta112–Cl115–Al117": 83}, "imaginary_wavenumber_per_cm": 68, "bonded_neighbours_Å": {"Ta112": "H118 1.81, O98 1.91, Cl113 2.29, Cl114 2.32, Cl116 2.34, Cl115 2.52", "Cl115": "Ta112 2.52, Al117 2.57", "Al117": "H118 1.90, C119 1.95, C123 1.97, O105 1.96, Cl115 2.57", "H118": "Ta112 1.81, Al117 1.90"}, "bader_charges_e": {"Ta112": 2.65, "Cl115": -0.69, "Al117": 2.42, "H118": -0.57}, "gap_eV": {"r²SCAN+rVV10": 2.62, "HSE06-D3(BJ)": 3.52}, "dipole_e_Å": -0.54, "other_bonds_since_the_reactants": "O105–Al117 formed, and O104–Ta112 parted"}, {"state": "the path's end", "is": "a minimum", "energy_eV": -1.64, "lengths_Å": {"Ta112–H118": 1.81, "Al117–Cl115": 2.27, "H118–Al117": 3.13, "Ta112–Cl115": 2.6}, "bonded_neighbours_Å": {"Ta112": "H118 1.81, O98 1.91, Cl113 2.28, Cl116 2.32, Cl114 2.32, Cl115 2.60", "Cl115": "Al117 2.27, Ta112 2.60", "Al117": "O105 1.92, C123 1.94, C119 1.94, Cl115 2.27", "H118": "Ta112 1.81"}, "bader_charges_e": {"Ta112": 2.64, "Cl115": -0.75, "Al117": 2.42, "H118": -0.47}, "gap_eV": {"r²SCAN+rVV10": 2.92, "HSE06-D3(BJ)": 3.88}, "dipole_e_Å": -0.49, "other_bonds_since_the_reactants": "O105–Al117 formed, and O104–Ta112 parted"}, {"state": "the surface after the step", "is": "a minimum", "lengths_Å": {"Ta112–H118": 1.73}, "stiff_vibrations_per_cm": [1987, 3805], "bonded_neighbours_Å": {"Ta112": "H118 1.73, O98 1.89, O105 2.34, Cl113 2.28, Cl114 2.32, Cl116 2.37", "H118": "Ta112 1.73"}, "bader_charges_e": {"Ta112": 2.62, "H118": -0.37}, "gap_eV": {"r²SCAN+rVV10": 4.13, "HSE06-D3(BJ)": 5.06}, "band_edges_from_the_vacuum_eV": {"r²SCAN+rVV10": {"highest_filled": -7.75, "lowest_empty": -3.62}, "HSE06-D3(BJ)": {"highest_filled": -8.35, "lowest_empty": -3.29}}, "dipole_e_Å": -0.37, "other_bonds_since_the_reactants": "O105–Ta112 formed, and O104–Ta112 parted"}, {"state": "the leaving gas", "is": "a molecule of AlC₂H₆Cl", "lengths_Å": {"Al117–Cl115": 2.11}, "bonded_neighbours_Å": {"Cl115": "Al117 2.11", "Al117": "C119 1.94, C123 1.94, Cl115 2.11"}, "bader_charges_e": {"Cl115": -0.85, "Al117": 2.36}, "homo_lumo_gap_eV": {"r²SCAN+rVV10": 5.82, "HSE06-D3(BJ)": 6.49}}]}, "structures": {"about": "Positions in Å of the reacting groups and the atoms that hold them, with the vacuum along +z. The slab is periodic in its plane, so two bonded atoms may be printed a cell apart. The minima and saddles are r²SCAN+rVV10's.", "the path's start": "O98 1.33 11.08 13.86; O105 1.08 15.01 14.30; Ta112 1.23 10.93 15.74; Cl113 -1.01 11.14 15.69; Cl114 2.03 8.81 15.63; Cl115 2.63 12.79 15.87; Cl116 1.28 10.88 18.07; Al117 0.14 16.09 15.65; H118 -1.36 16.07 14.98; C119 0.23 14.98 17.26; H120 1.24 14.85 17.65; H121 -0.20 13.99 17.13; H122 -0.35 15.46 18.06; C123 0.95 17.86 15.51; H124 2.02 17.85 15.72; H125 0.81 18.32 14.52; H126 0.50 18.54 16.24", "saddle 1": "O98 1.26 11.03 13.90; O105 1.33 14.85 14.32; Ta112 1.06 10.76 15.76; Cl113 -1.19 10.64 15.52; Cl114 1.93 8.70 15.75; Cl115 2.68 12.47 15.96; Cl116 0.85 10.95 18.06; Al117 0.32 15.20 15.98; H118 -0.72 13.96 15.77; C119 1.53 15.07 17.52; H120 2.57 15.32 17.26; H121 1.55 14.10 18.03; H122 1.21 15.81 18.25; C123 -0.31 17.04 15.68; H124 0.43 17.75 16.07; H125 -0.46 17.29 14.64; H126 -1.23 17.23 16.26", "saddle 2": "O98 1.31 11.21 13.87; O105 1.29 14.68 14.19; Ta112 1.05 11.16 15.76; Cl113 -0.83 9.88 15.48; Cl114 2.80 9.70 16.17; Cl115 2.78 12.96 16.02; Cl116 0.44 11.62 17.97; Al117 0.73 14.52 16.05; H118 0.25 12.76 15.48; C119 1.78 15.85 17.00; H120 2.78 16.00 16.57; H121 1.93 15.57 18.05; H122 1.27 16.81 17.00; C123 -1.18 14.68 16.52; H124 -1.19 14.78 17.61; H125 -1.63 15.61 16.15; H126 -1.84 13.84 16.30", "the path's end": "O98 1.28 11.19 13.86; O105 1.32 14.90 14.29; Ta112 0.83 11.34 15.71; Cl113 -1.05 10.10 15.39; Cl114 2.47 9.84 16.38; Cl115 2.83 12.97 16.10; Cl116 0.06 12.02 17.79; Al117 2.32 15.18 15.90; H118 0.22 12.97 15.19; C119 4.02 16.04 15.54; H120 4.56 15.57 14.72; H121 4.66 15.99 16.42; H122 3.91 17.10 15.29; C123 0.99 15.71 17.21; H124 1.37 15.65 18.23; H125 0.66 16.74 17.04; H126 0.10 15.07 17.17"}, "notes_on_the_results": {"doubts": ["At saddle 1 none of the step's own bonds is clearly forming or breaking: each is either well beyond a bond's length or little changed by the unstable mode, in which H126 moves most. So it's either a very loose saddle or that of another motion on the way, such as a group's turning. Values that rest on it are this path's, and a better path may lie lower."]}, "run_times": ["search for the lowest product with the learned potential PET-MAD and D3(BJ), 2 runs (118 to 126 atoms): 297 to 468 s each on 16 vCPUs (AMD EPYC, Intel Xeon).", "first guesses at the step's saddles with the learned potential PET-MAD and D3(BJ), 3 runs (118 to 126 atoms): 343 to 564 s each on 16 vCPUs (AMD EPYC).", "relaxations with a learned potential, and not DFT, 4 runs (116 to 126 atoms): 30 to 49 s each on one shared H100.", "checks of the proposed structures with the learned potential PET-MAD and D3(BJ), 4 runs (118 to 126 atoms): 45 to 553 s each on 8 vCPUs (AMD EPYC, Intel Xeon).", "r²SCAN+rVV10 relaxation in our DFT code, with the learned potential PET-MAD choosing the steps, 22 runs (112 to 126 atoms): 32 to 466 s each on 16 vCPUs (AMD EPYC, Intel Xeon).", "r²SCAN+rVV10 single point in our DFT code, with a search for lower electronic states, 34 runs (112 to 126 atoms): 43 to 315 s each on 16 vCPUs (AMD EPYC, AMD EPYC 9755, Intel Xeon, Intel Xeon 6975P-C).", "r²SCAN+rVV10 relaxation of a molecule in our DFT code, with the learned potential PET-MAD choosing the steps, 4 runs (6 to 10 atoms): 15 to 91 s each on 8 vCPUs (AMD EPYC, Intel Xeon).", "r²SCAN+rVV10 single point of a molecule in our DFT code, with a search for lower electronic states, 4 runs (6 to 10 atoms): 27 to 103 s each on 8 vCPUs (AMD EPYC, Intel Xeon).", "search for the step's paths with the learned potential PET-MAD and D3(BJ), 2 runs (126 atoms): 6,867 to 9,127 s each on 16 vCPUs (AMD EPYC, Intel Xeon).", "searches for saddles and their ends with a learned potential, and not DFT, 6 runs (126 atoms): 8 to 379 s each on one shared H100.", "turning groups about their bonds, with no energies, 2 runs: 3 s each on 4 vCPUs (AMD EPYC).", "r²SCAN+rVV10 search for saddles and their ends in our DFT code, with the learned potential PET-MAD choosing the steps, 2 runs (126 atoms): 2,120 to 2,695 s each on 16 vCPUs (AMD EPYC).", "rev-vdW-DF2 single point in our DFT code, with a search for lower electronic states, 2 runs (116 atoms): 69 to 79 s each on 16 vCPUs (AMD EPYC, Intel Xeon).", "RPBE single point in our DFT code, with a search for lower electronic states, 2 runs (116 atoms): 36 to 71 s each on 16 vCPUs (AMD EPYC, Intel Xeon).", "HSE06-D3(BJ) single point in our DFT code, with a search for lower electronic states, 2 runs (116 atoms): 14 s each on one H100.", "ωB97M-V single point in our DFT code, with a search for lower electronic states, 2 runs (116 atoms): 29 to 36 s each on one H100.", "rev-vdW-DF2 single point of a molecule in our DFT code, with a search for lower electronic states, 3 runs (10 atoms): 32 to 72 s each on 8 vCPUs (AMD EPYC, Intel Xeon).", "RPBE single point of a molecule in our DFT code, with a search for lower electronic states, 3 runs (10 atoms): 13 to 40 s each on 8 vCPUs (AMD EPYC, AMD EPYC 9755, Intel Xeon).", "HSE06-D3(BJ) single point of a molecule in our DFT code, with a search for lower electronic states, 3 runs (10 atoms): 31 to 98 s each on 8 vCPUs (AMD EPYC, Intel Xeon).", "ωB97M-V single point of a molecule in our DFT code, with a search for lower electronic states, 3 runs (10 atoms): 112 to 240 s each on 8 vCPUs (AMD EPYC, Intel Xeon).", "rev-vdW-DF2 single points on 6 structures in our DFT code, with a search for lower electronic states, 2 runs (126 atoms): 277 to 1,490 s each on 16 vCPUs (AMD EPYC, Intel Xeon).", "RPBE single points on 6 structures in our DFT code, with a search for lower electronic states, 2 runs (126 atoms): 210 to 314 s each on 16 vCPUs (AMD EPYC).", "HSE06-D3(BJ) single points on 6 structures in our DFT code, with a search for lower electronic states, 2 runs (126 atoms): 82 to 85 s each on one H100.", "ωB97M-V single points on 6 structures in our DFT code, with a search for lower electronic states, 2 runs (126 atoms): 230 to 234 s each on one H100.", "r²SCAN+rVV10 force constants by finite differences in our DFT code, 13 runs (116 to 126 atoms): 439 to 3,465 s each on 16 vCPUs (AMD EPYC, Intel Xeon).", "r²SCAN+rVV10 force constants by finite differences in our DFT code, 3 runs (10 atoms): 332 to 758 s each on 8 vCPUs (AMD EPYC, AMD EPYC 9755, Intel Xeon)."]}